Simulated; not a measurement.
{"property": "migration barrier of a dopant or an impurity", "host": "Sc2O3", "host_structure": "bixbyite", "guest": "Fe", "defect": "interstitial Fe", "charge": 1, "unpaired_electrons": 3, "choice_of_charge": "A rough first look in r²SCAN tried the charges +3, +2, +1 and 0. This one was taken as the lowest of those over part of the gap. It needn't be the stable one at a given Fermi level.", "definition": "The highest point of the lowest path that was found on which the guest can travel without end in at least one direction, counted from the defect's lowest form (a form is a relaxed local minimum), at a fixed charge and spin. As for diffusion in equilibrium, the path needn't pass through that form, though a guest that starts there has to get out of it first. The guest may take a host atom's site while that atom stays beside it (within 3.3 Å for the lowest form, unless the path has a lower one, and about 4.7 Å on the way, or 0.3 Å more in the larger cell). It leaves out the energy to form the defect, and any trapping at others.", "method": "Plane-wave PAW DFT in our DFT code, on the host's r²SCAN lattice, with the supercell fixed and all atoms free. Forms were relaxed from many starts and joined by climbing-image elastic bands, in r²SCAN at 420 eV, in 80 sites with one mean-value k-point. The search then went on from its low forms and hops in 320 sites with the Γ point. In all it took 211 relaxations and 117 bands in r²SCAN. r²SCAN's barrier is from single points on the deciding structures, at 520 eV with one mean-value k-point. HSE06's adds to each of those the change from r²SCAN to HSE06 in the 80-site cell, where both relaxed the forms and the bands. HSE06 had no search of its own. The number of unpaired electrons was held, and a path on which it changes could be lower. A charged cell has a uniform background, and no correction, which would nearly cancel in a barrier. There is no zero-point, thermal, spin–orbit or added dispersion term.", "known_errors": "Against measured barriers of interstitials, r²SCAN missed 13 in covalent semiconductors, mostly silicon, by 0.11 eV on average (at worst 0.75 too low); 5 of H, Li and He in TiO₂, SnO₂ and In₂O₃ by 0.42 eV on average (at worst 1.15 too low); and 10 loosely measured ones, most in nitrides, by 0.43 eV on average (at worst 1.15 too low). HSE06 did about as well. None was of a halogen or in HfO₂, ZrO₂ or Al₂O₃, and a measured barrier can include trapping or be along a harder direction. The search can miss a lower form or path. A second one, with other random starts and twice the effort, moved 3 of 97 barriers by over 0.1 eV. VASP, on the same structures, came within 0.02 eV of 18 r²SCAN barriers of closed-shell defects in hosts with a gap, on average, and 0.11 at worst.", "migration_barrier_eV": {"r2SCAN": 1.28, "HSE06": 1.35}, "r2SCAN_barrier_is_for_travel": "in all three dimensions", "directions": {"about": "These are r²SCAN's as relaxed, and those by extent count from form A. Directions and planes are in the conventional cell, and stand for their equivalents, which together may span more dimensions than one path does. All but the lowest had a lighter search, and so are upper bounds.", "r2SCAN_barriers_by_extent_of_travel_eV": {"in all three dimensions": 1.29}}, "path": {"about": "Structures and energies here are r²SCAN's as relaxed, before the final single points, and energies count from form A. A letter stands for all of a form's copies by symmetry, and a hop may be taken either way. Up to five of the lowest forms are listed, with those on the path. Other atoms than those named may lie well off their sites.", "forms": {"A": {"r2SCAN_energy_eV": 0.0, "is": "Fe between the sites. Nearest to the guest are 6 O at 2.15 Å and at least 6 Sc at 2.61 Å."}, "B": {"r2SCAN_energy_eV": 0.52, "is": "Fe between the sites. Nearest to the guest are 4 O at 1.94 to 2.07 Å and 1 Sc at 2.40 Å."}, "C": {"r2SCAN_energy_eV": 0.53, "is": "Fe between the sites. Nearest to the guest are 6 O at 2.12 to 2.27 Å and 4 Sc at 2.42 to 2.59 Å."}}, "hops": [{"hop": 1, "between": ["C", "B"], "largest_moves": "Fe by 2.1 Å", "r2SCAN_energies_along_it_eV": [0.53, 0.79, 1.18, 1.29, 0.82, 0.52], "is_the_highest": true, "its_moments_or_occupations_change_on_the_way": true}], "a_sequence_of_hops_that_repeats": [1, 1], "at_the_highest_saddle": "Nearest to the guest are 3 O at 1.81 to 1.96 Å.", "r2SCAN_top_of_the_lowest_path_found_that_passes_through_A_as_relaxed_eV": 1.54}, "other_spins_with_energies_over_this_lowest_form": [{"unpaired_electrons": 1, "lowest_form_eV": {"r2SCAN_in_the_smaller_cell": 0.62}, "top_of_its_path_eV": {"r2SCAN_in_the_smaller_cell": 2.17}}], "r2SCAN_as_relaxed_by_sites_in_the_supercell_eV": {"80": 1.33, "320": 1.29, "80, for the larger cell's form and saddle": 1.33}, "structures": {"about": "The cells are the host's r²SCAN ones. The atoms are those within 4.5 Å of the guest, in Å from it, as r²SCAN relaxed them. The saddle needn't lie beside the lowest form.", "space_group": "Ia-3 (206)", "conventional_cell_ang": [[9.835, 0.0, 0.0], [0.0, 9.835, 0.0], [0.0, 0.0, 9.835]], "supercell_ang": [[-9.835, 9.835, 9.835], [9.835, -9.835, 9.835], [9.835, 9.835, -9.835]], "lowest_form": ["Fe 0.00 0.00 0.00", "O -1.04 1.48 -1.17", "O 1.17 -1.04 -1.48", "O 1.48 1.17 1.04", "O -1.48 -1.17 -1.04", "O 1.04 -1.48 1.17", "O -1.17 1.04 1.48", "Sc -0.36 -0.01 -2.59", "Sc 2.59 -0.36 0.01", "Sc -0.01 2.59 0.36", "Sc -2.59 0.36 -0.01", "Sc 0.01 -2.59 -0.36", "Sc 0.36 0.01 2.59", "O 1.17 1.06 -3.42", "O 3.42 1.17 -1.06", "O 1.06 3.42 -1.17", "O -3.42 -1.17 1.07", "O -1.07 -3.42 1.17", "O -1.17 -1.07 3.42", "O -3.77 1.09 -1.54", "O 1.54 -3.77 -1.09", "O -1.09 -1.54 -3.77", "O 1.09 1.54 3.77", "O 3.77 -1.09 1.54", "O -1.54 3.77 1.09", "Sc 2.46 2.46 -2.46", "Sc -2.46 -2.46 2.46", "Sc 2.47 -2.46 -2.47", "Sc 2.47 2.47 2.46", "Sc -2.46 2.47 -2.47", "Sc 2.45 -2.47 2.47", "Sc -2.47 -2.47 -2.45", "Sc -2.47 2.46 2.47", "O -1.52 1.17 -3.88", "O 1.17 3.88 1.53", "O 3.88 -1.52 -1.17", "O -3.88 1.52 1.18", "O -1.17 -3.88 -1.52", "O 1.52 -1.17 3.88"], "highest_saddle": ["Fe 0.00 0.00 0.00", "O 0.99 -1.42 -0.54", "O -1.58 0.98 -0.34", "O 0.37 0.96 1.68", "Sc -0.73 -0.53 -2.23", "Sc 2.18 -0.48 1.12", "Sc -0.53 -2.56 0.65", "O -1.80 -1.78 -0.92", "Sc -0.57 2.58 0.66", "O 0.80 -1.78 2.16", "O -1.94 -1.37 1.81", "O 0.68 0.95 -2.82", "Sc -3.05 -0.42 0.30", "O 3.01 0.51 -0.49", "Sc -0.54 -0.43 3.12", "O 0.73 3.16 -0.90", "Sc 2.22 2.02 -1.80", "O 0.45 -1.75 -3.30", "Sc 1.61 -2.92 -1.87", "O -2.05 0.62 -3.18", "Sc -2.68 2.11 -1.82", "O 3.12 0.97 2.20", "Sc 1.57 2.09 3.10", "O 0.41 -4.04 -0.45", "O 0.85 3.63 1.81", "O -1.95 3.64 -0.54", "O -1.85 3.18 2.18", "O 3.56 -1.74 1.77", "O -4.18 0.99 -0.89", "Sc 1.94 -0.40 -3.96", "O 0.86 0.54 4.36", "O -4.08 0.53 1.80"]}, "warnings_in_any_run_including_those_set_aside": {"cutoff_below_recommended": "The cutoff of 420 eV is below the recommended 500 eV.", "changed_orbitals": "An atom's p, d or f electrons moved to other orbitals or atoms between two SCF runs.", "changed_spin": "The magnetic moment of an atom or the cell changed by 0.7 Bohr magnetons between two SCF runs.", "neb_electronic_states": "The barrier may be based on energies from two different electronic states.", "neb_end_point": "The first end point has a residual force of 0.708 eV/Å, so the barrier from this end point is underestimated.", "band_order_not_read": "Two electronic states cross at the path's highest point.", "barrier_in_doubt": "Irregular forces or failed SCFs left it unclear whether the highest-energy image is a first-order saddle point."}, "run_times": ["a first look at one charge, with several r²SCAN relaxations side by side, in our DFT code (81 atoms): 558 s on 16 vCPUs (AMD EPYC).", "a stretch of the search, which is many r²SCAN relaxations and elastic bands, in our DFT code, 9 runs (81 atoms): 3,034 to 10,309 s each on 16 vCPUs (AMD EPYC, Intel Xeon).", "r²SCAN single point, in our DFT code, 6 runs (81 atoms): 26 to 37 s each on 16 vCPUs (AMD EPYC, Intel Xeon).", "a stretch of the search, which is many r²SCAN relaxations and elastic bands, in our DFT code, 3 runs (81 to 321 atoms): 4,443 to 7,266 s each on 32 vCPUs (AMD EPYC, Intel Xeon).", "r²SCAN single point, at the higher cutoff and on the finer mesh, in our DFT code, 2 runs (321 atoms): 309 to 346 s each on 16 vCPUs (AMD EPYC).", "relaxations in r²SCAN and then in HSE06, in our DFT code (81 atoms): 199 s on 16 vCPUs (AMD EPYC).", "elastic bands in r²SCAN and then in HSE06, with their ends' relaxations, in our DFT code (81 atoms): 1,492 s on 16 vCPUs (AMD EPYC).", "HSE06 single point, in our DFT code (81 atoms): 150 s on 16 vCPUs (AMD EPYC)."]}